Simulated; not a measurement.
{"formula": "SrSn3Se4", "space_group": "Pm", "property": "surface energy and band edges", "of": {"face": "(0 0 1)", "terminations": ["Se, with Sn at 0.12 Å beneath it as cut", "Se, with Sn at 0.50 Å beneath it as cut"]}, "method": {"name": "r²SCAN+rVV10 on a slab", "program": "dft"}, "notes": ["The cut breaks 10.7 Sn–Se (2.67 to 3.09 Å) bonds per nm², for the two new faces together.", "The slab's two sides differ, so its energy and stress are their means, and any pair of numbers is in the order of the terminations.", "The slab is bare and stoichiometric. A learned potential (PET-OMat) chose its cut.", "The values leave out spin–orbit coupling."], "caution": "Some of these results are doubtful; see the notes after them.", "values": {"mean_surface_energy_J_per_m2": null, "ionisation_energy_eV": null, "electron_affinity_eV": null}, "structure": {"cell": {"a": 4.446, "b": 4.222, "c": 11.818, "beta": 91.96}, "sites": [["Sr", "1a", 0, 0, 0], ["Sn", "1a", 0.2247, 0, 0.5064], ["Sn", "1b", 0.5238, 0.5, 0.7308], ["Sn", "1b", 0.7349, 0.5, 0.2398], ["Se", "1a", 0.3324, 0, 0.2499], ["Se", "1a", 0.9318, 0, 0.7358], ["Se", "1b", 0.4928, 0.5, 0.9598], ["Se", "1b", 0.8277, 0.5, 0.4642]], "relaxed_in": "r²SCAN+rVV10", "starting_structure": "a calculated one from the Open Quantum Materials Database", "slab": {"atoms": 16, "thickness_A": 23.6, "surface_cell": {"a": 4.22, "b": 4.45, "gamma": 90.0}}}, "ground_state": {"method": "r²SCAN+rVV10", "program": "dft", "energy_above_hull_meV_per_atom": 31, "magnetic_order": "none"}, "notes_on_the_results": {"notes": ["As cut, the slab seems to have an electric field inside, from a polar cut or from charge that passes between its sides, and it wasn't relaxed. Another termination of this face needn't have one. Such a field tilts a slab's levels, and makes its energy depend on its thickness. So its figures are unreliable, and none is given as a value.", "The remaining notes are on the crystal's structure and ground state.", "At its size, the gap in r²SCAN+rVV10 is typically 20 to 40% too narrow, by our tests, and can be under half the real one."], "on_the_method": {"known_error": "None applies, since it gives no value."}}, "run_times": {"this_property": ["The learned potential PET-OMat, first guess at the structure, which DFT may not use (8 atoms): 9 s on 4 vCPUs (Intel Xeon).", "The learned potential PET-OMat, screening and relaxations of candidate slabs, 4 runs (at most 128 atoms): from 49 s (1 face) to 2.4 min (13 faces) on 16 vCPUs (AMD EPYC), summing to 6.2 min.", "r²SCAN+rVV10 single point, 3 runs (cell with vacuum): from 19 s (16 atoms, 49 k-points) to 86 s (48 atoms, 15 k-points) on 16 vCPUs (AMD EPYC), summing to 2.1 min.", "r²SCAN+rVV10 single point, 9 runs: from 23 s (8 atoms, 147 k-points) to 3.9 min (8 atoms, 990 k-points) on 4 vCPUs, summing to 15 min.", "r²SCAN+rVV10 single point, 5 runs (48 atoms, cell with vacuum): from 5 s (15 k-points) to 9 s (45 k-points) on one H100 GPU, summing to 33 s.", "r²SCAN+rVV10 single point, 2 runs (48 atoms, cell with vacuum): 91 s (15 k-points) and 2.6 min (45 k-points) on 16 vCPUs (AMD EPYC).", "r²SCAN+rVV10 single point with band energies (8 atoms, 96 k-points, bands at 1 k-point): 19 s on 4 vCPUs (AMD EPYC).", "HSE06 single point with band energies (8 atoms, 72 k-points, bands at 4 k-points): 63 s on 16 vCPUs (AMD EPYC).", "r²SCAN+rVV10 single point with band energies (8 atoms, 72 k-points, bands at 1 k-point): 13 s on 4 vCPUs (AMD EPYC).", "Together these used 4.7 vCPU-hours and 33 s of an H100.", "These runs were for 7 cuts of its faces together."]}}